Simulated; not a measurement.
{"property": "adsorption energy", "adsorbate": "N2H4", "adsorbate_name": "hydrazine", "adsorbate_formula": "H4N2", "surface": "bare TiN(100)", "series": ["Adsorption of N2H4 on the metals, nitrides and oxides that meet in selective deposition, changing the surface"], "definition": "The energy of the slab with one adsorbate, less those of the relaxed clean slab and the free adsorbate, so that a negative one means binding. It has no zero-point, thermal or spin–orbit term.", "method": "Plane-wave PAW DFT, with a dipole correction and Gaussian smearing of 0.2 eV, extrapolated to none. r²SCAN+rVV10 relaxed the slabs at a cutoff of 570 eV with a shifted 2×2 mesh, and their energies are single points with a Γ-centred 3×3 mesh. rev-vdW-DF2, vdW-DF2 and RPBE each relaxed the lowest structure and its references again, with no search of its own (so a looser form may be lower in it) and with the slab scaled to its own lattice, at 510 eV (570 for vdW-DF2). The free adsorbate is in a box, at Γ with 0.01 eV of smearing. The DFT code's cutoffs are the middle of a smooth edge, and its single points have its search for lower electronic states. The slab's runs have no spin.", "slab": "The slab was cut from the bulk crystal, with 4 atomic layers. The lowest 2 are held at the bulk's places. Its cell has 52 Ti and 52 N, and one adsorbate on one side, which is 0.86 per nm².", "search": "The learned potential PET-MAD with D3 and another learned potential proposed poses from 208 starts and 48 further moves. DFT took a few steps in 10 trials, and went on to relax 3. The search was for the whole molecule, and didn't look for its reactions, whose products may lie much lower. Starts were put in contact, so a barrier may lie between the gas and a structure here.", "known_errors": "Against 5 measured energies of small molecules on RuO₂, IrO₂ and TiN, r²SCAN+rVV10 failed our check. It missed them by 0.47 eV on average (41% of their mean), mostly binding too strongly. The other methods' errors in the energies were 31% in rev-vdW-DF2, 17% in vdW-DF2 and 36% in RPBE. Against the RPA on its own structures, on Cu, Ru, Mo and TiN, r²SCAN+rVV10 bound molecules more strongly by 0.42 eV on average (44%, in 38 cases), and atoms and radicals by 0.45 eV (12%, in 17). rev-vdW-DF2 did so by 21% and 13%. In 70 random cases, two searches that were at least as thorough as this one differed by over 0.05 eV in five (by up to 1.2 eV, or about 50%), and in a sixth only one of them found a minimum with the molecule whole. So a lower structure is missed in a few per cent or more. In 25 cases, 1.3 to 2 times the area moved the energy by 0.02 eV on average (1%), and 0.19 at most. On ten metallic faces two more held layers moved CO's and O's energies by 0.06 eV on average (2%), and by 0.13 at most. ", "doubts": ["Some of these results are doubtful; see the notes after them."], "adsorption_energy_eV": {"r²SCAN+rVV10": -1.21, "rev-vdW-DF2": -1.1, "vdW-DF2": -0.95, "RPBE": -0.44}, "agreement": "The 4 functionals agree on the sign. They span 0.77 eV, or 64% of r²SCAN+rVV10's value.", "log10_of_the_desorption_rate_per_s": {"about": "Only an estimate, which takes the binding energy for the barrier. Its prefactor of 1e15 per second is assumed, and could be off by two or three powers of ten. Each 0.1 eV of error in the energy is about another, and r²SCAN+rVV10 mostly binds too strongly, so the true rate is probably higher, and may lie outside the range. A reaction may come first.", "150 °C": {"r²SCAN+rVV10": 1, "range_over_the_functionals": [1, 10]}, "300 °C": {"r²SCAN+rVV10": 4, "range_over_the_functionals": [4, 11]}}, "in_r²SCAN+rVV10": {"geometry": {"about": "A bond here is a distance within 0.4 Å of the sum of two covalent radii, or 0.3 Å with H.", "binding": "2 of its N are each bonded to 1 Ti of the surface.", "bonds_to_the_surface": {"adsorbate N (which had bonds to 2 H and 1 N) to surface Ti (which had 5 N among its neighbours)": {"ang": [2.43, 2.43], "bond_index_ICOBI": [0.23, 0.23]}}, "height_of_its_lowest_N_over_the_outermost_N_and_Ti_ang": 2.28, "its_most_changed_bonds_free_and_adsorbed_ang": {"N–N": [[1.434, 1.447]], "N–H": [[1.011, 1.018], [1.011, 1.018], [1.015, 1.017], [1.015, 1.016]]}, "largest_move_in_the_slab_but_for_H_ang": {"Ti": 0.07}, "shortest_distance_to_its_periodic_images_ang": 8.35}, "parts_of_the_energy_eV": {"straining_the_slab": 0.13, "straining_the_adsorbate": 0.07, "joining_the_two_in_those_shapes": -1.41}, "rVV10's_term_within_the_whole_eV": -0.27, "bader_charges_e": {"net_on_the_adsorbate's_atoms": 0.01, "at_its_closest_bonds_before_and_after": {"adsorbate N (which had bonds to 2 H and 1 N)": [-0.69, -0.75], "surface Ti (which had 5 N among its neighbours)": [1.84, 1.87]}}, "dipole_of_the_free_adsorbate_debye": 1.91, "work_function_clean_and_covered_eV": [2.78, 1.94], "d_band_centre_of_the_clean_site_from_the_fermi_level_eV": {"Ti": 0.83}, "vibrations": {"about": "Harmonic and unscaled. The slab is fixed but for atoms bonded to the adsorbate (unless 6.5 or more times as heavy as their partner), so some modes are partly the slab's. The zero-point change is with all of it fixed. The adsorbed list has only modes with over 12% of their kinetic energy on the adsorbate. Modes against the surface are rough, and those under 100 cm⁻¹ aren't listed.", "free_per_cm": [3555, 3549, 3451, 3439, 1686, 1671, 1332, 1302, 1119, 990, 799, 427], "adsorbed_per_cm": [3502, 3495, 3402, 3396, 1611, 1604, 1387, 1251, 1099, 1087, 913, 547, 429, 344, 239, 227, 184, 143], "change_of_zero_point_energy_on_adsorption_eV": 0.09}, "other_relaxed_structures": [{"binding": "1 of its N is bonded to 1 Ti of the surface. It donates 1 hydrogen bond.", "closest_bonds": ["adsorbate N (which had bonds to 2 H and 1 N) to surface Ti (which had 5 N among its neighbours), 2.29 Å"], "energy_from_the_same_zero_eV": -1.15}], "structure": {"about": "In Å, from the slab's nearest atom, with z along the outward normal.", "cell_ang": [[10.77, 0.0, 0.0], [0.0, 10.77, 0.0], [0.0, 0.0, 23.0]], "adsorbate": ["N -0.16 -1.49 2.26", "N -1.53 -1.04 2.26", "H 0.41 -0.65 2.22", "H 0.06 -2.00 3.11", "H -1.75 -0.52 3.11", "H -2.10 -1.88 2.23"], "nearest_atoms_of_the_slab": ["N 0.00 0.00 0.00", "N -1.69 -2.54 0.00", "Ti 0.38 -2.11 -0.03", "Ti -2.07 -0.43 -0.03", "Ti 2.07 0.40 -0.12", "Ti -3.76 -2.94 -0.12", "N 2.47 -1.67 0.07", "N -4.16 -0.86 0.07", "N -2.50 1.64 0.07", "N 0.81 -4.18 0.07", "Ti -0.43 2.06 -0.11", "Ti -1.26 -4.60 -0.11"]}}, "as_the_other_functionals_relaxed_it": {"rev-vdW-DF2": {"lattice_longer_by_percent": 0.1, "bond_from_its_N_to_Ti_ang": 2.43}, "vdW-DF2": {"lattice_longer_by_percent": 2.5, "bond_from_its_N_to_Ti_ang": 2.49}, "RPBE": {"lattice_longer_by_percent": 1.2, "binding": "1 of its N is bonded to 1 Ti of the surface.", "bond_from_its_N_to_Ti_ang": 2.39}}, "orbital_levels_from_the_vacuum_eV": {"about": "An empty level within 1.2 eV of the vacuum is left out.", "r²SCAN+rVV10": {"free_adsorbate": {"highest_filled": -6.03}}}, "notes_on_the_results": {"doubts": ["In r²SCAN+rVV10, the DFT code gave the warning density_in_vacuum for the slab with the adsorbate.", "In rev-vdW-DF2, the DFT code gave the warning density_in_vacuum for the slab with the adsorbate.", "In RPBE, the DFT code gave the warning density_in_vacuum for the slab with the adsorbate."]}, "runs_below": "They are those on the slab with its adsorbate, and any that ran out of memory. The references' had like inputs, and are left out with their warnings. The first steps were stopped after six on purpose, which the DFT code can call a failure.", "run_times": ["relaxations with a learned potential, and not DFT (110 atoms): 24 s on one shared H100.", "search for poses with the learned potential PET-MAD-S 1.6.0 and D3 (110 atoms): 1,156 s on 16 vCPUs (AMD EPYC).", "r²SCAN+rVV10 first steps from several poses in the DFT code, 3 runs (110 atoms): 500 to 1,245 s each on 8 vCPUs (AMD EPYC, Intel Xeon).", "r²SCAN+rVV10 relaxation, 2 runs (110 atoms): 218 to 347 s each on 8 vCPUs (AMD EPYC).", "r²SCAN+rVV10 forces at displaced structures, for vibrations, in the DFT code (110 atoms): 4,081 s on 8 vCPUs (AMD EPYC).", "run in the DFT code that needed more memory: 681 s on 8 vCPUs (AMD EPYC).", "r²SCAN+rVV10 single point (110 atoms): 478 s on 16 vCPUs (AMD EPYC).", "r²SCAN+rVV10 single point (110 atoms): 456 s on 8 vCPUs (AMD EPYC).", "rev-vdW-DF2 relaxation (110 atoms): 161 s on 8 vCPUs (AMD EPYC).", "rev-vdW-DF2 single point (110 atoms): 141 s on 8 vCPUs (AMD EPYC).", "vdW-DF2 relaxation (110 atoms): 489 s on 8 vCPUs (Intel Xeon).", "vdW-DF2 single point (110 atoms): 192 s on 8 vCPUs (AMD EPYC).", "RPBE relaxation (110 atoms): 560 s on 8 vCPUs (Intel Xeon).", "RPBE single point (110 atoms): 106 s on 8 vCPUs (AMD EPYC)."]}